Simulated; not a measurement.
{"formula": "EuYSi4N7", "space_group": "P6_3mc", "property": "piezoelectric response", "method": {"name": "r²SCAN, from the Berry phases and stresses of strained cells, the Born charges and the vibrations at Γ, at 0 K", "program": "dft", "known_error": "In our tests of r²SCAN on three crystals like wurtzite, d₃₃ was 2 to 20% from the measured one, and a soft crystal's coefficients, or those whose electrons' and atoms' parts largely cancel, can be much further off; none of those tests was on a magnet."}, "notes": ["The remaining notes are on the crystal's structure and ground state.", "r²SCAN can make the volume of a compound of divalent Eu 5% too small.", "r²SCAN puts europium's filled 4f states too high, so the real gap may be much wider than r²SCAN's.", "r²SCAN can choose the wrong magnetic order, or give one to a crystal that really has none."], "caution": "The crystal's structure or ground state is in some doubt; see the notes after the results.", "structure": {"cell": {"a": 6.009, "c": 9.809}, "sites": [["Eu", "2b", "1/3", "2/3", 0], ["Y", "2b", "1/3", "2/3", 0.3672], ["Si", "2a", 0, 0, 0.4431], ["Si", "6c", 0.1736, 0.8264, 0.6764], ["N", "2a", 0, 0, 0.2526], ["N", "6c", 0.1527, 0.8473, 0.5037], ["N", "6c", 0.4886, 0.5114, 0.7276]], "relaxed_in": "r²SCAN", "starting_structure": "a calculated one from the Materials Project"}, "values": {"largest_longitudinal_e_C_per_m2": null, "largest_longitudinal_d_pC_per_N": null, "largest_shear_d_pC_per_N": null, "size_of_hydrostatic_d_pC_per_N": null, "largest_longitudinal_g_mV_m_per_N": null, "largest_thickness_coupling_k2_percent": null, "largest_shear_thickness_coupling_k2_percent": null, "largest_clamped_film_e31f_C_per_m2": null, "largest_harvesting_figure_GPa": null, "e_C_per_m2": null, "d_pC_per_N": null}, "ground_state": {"method": "r²SCAN", "program": "dft", "energy_above_hull_meV_per_atom": 6, "magnetic_order": "ferromagnetic", "kind_of_order_is_decided_in_this_method": false}, "notes_on_the_results": {"notes": ["No reliable coefficients were found. A vibration at Γ is imaginary, at 92i cm⁻¹, so in r²SCAN the crystal would distort, unless zero-point motion or heat holds it. The response to a strain is given only at a minimum. That vibration's kinetic energy is 87% N and 13% Si. Moving the atoms along the vibration at 92i cm⁻¹ would lower the space group to P31c.", "The remaining notes are on the crystal's structure and ground state.", "The magnetic order is undecided, since the lowest states are too close to rank with confidence.", "The gap depends on the order: in r²SCAN and on the same k-points, another state, with opposed spins and no net moment, has a gap that is 0.07 eV wider."]}, "run_times": {"this_property": ["r²SCAN finite-difference Γ-point phonons with their ground state (26 atoms, 100 k-points, spin-polarised): 11 min on 16 vCPUs (Intel Xeon).", "r²SCAN single point with Berry-phase polarisation, 21 runs (26 atoms, 144 k-points, spin-polarised): 27 to 94 s each on 16 vCPUs, summing to 18 min.", "HSE06 single point (26 atoms, 48 k-points, spin-polarised): 2.7 min on 16 vCPUs (Intel Xeon).", "HSE06 DFPT permittivity and Born charges with their ground state (26 atoms, 48 k-points, further k-points of its own for the field's response, spin-polarised): 13 min on 32 vCPUs (Intel Xeon).", "Together these used 16 vCPU-hours."]}}